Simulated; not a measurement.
{"step": "Ru(Me-amd)2* + O* → Ru(CH3NC(CH3)NCH2)(Me-amd)* + OH*", "abbreviations": {"Me-amd": "N,N'-dimethylacetamidinate, C4H9N2"}, "face": "Ru(0001)", "about": "Part of a network of reactions for the thermal atomic layer deposition of Ru on itself. The slab was cut from the crystal at rev-vdW-DF2's lattice (a = 2.711, c = 4.276 Å), and is 6.4 Å thick, with its lowest 50% of atoms held. In rev-vdW-DF2's tests of this slab with Cl, CO and an adatom, a finer k-mesh than the energies' moved an energy of adsorption by up to 0.01 eV (0.5%), a wider cell (where the site was the same) by 0.01 eV (0.6%), and more held layers by 0.07 eV (3.3%), where the percentages are of those energies' mean size.", "method": "Plane-wave PAW DFT in our DFT code. rev-vdW-DF2 made the structures and vibrations, from starts that learned potentials proposed, and r²SCAN+rVV10, optB88-vdW and RPBE are single points on those structures. optB88-vdW is close kin to rev-vdW-DF2, so their agreement shows little, and RPBE has no dispersion, so it binds large fragments too weakly. A star marks what is adsorbed. Each fragment is alone in its cell on a clean face, where a film that grows is crowded and rough. Energies are electronic, with no zero-point energy unless they say so. The slab is Ru100, with its lowest 50 atoms held, in a cell of 1.59 nm² by 25 Å, with a dipole correction. Its k-mesh is 2×2 shifted for structures and 3×3 shifted for energies, which are extrapolated from a Gaussian smearing of 0.2 eV. Each energy had a search for lower electronic states. rev-vdW-DF2's also tested for a magnet, and the other methods have spin only where it found one. Wavenumbers are with the slab held still, so by the reduced mass the stretch of a bond to one of its atoms is too low, by up to about half where that atom is much the lighter. Reactants and products are each at their lowest found, and apart, from runs that aren't among those timed here. Atoms count as bonded within 1.22 times the sum of their covalent radii plus 0.1 Å, and hollows of different stacking aren't told apart.", "search": "The learned potential PET-MAD began 18 scans and 40 guesses with the bonds half made, and refined the lowest, which it also tried at 24 other places. Another learned potential climbed from 32 copies of the lowest tops. DFT tried 3 of the lowest paths, and a lower one may exist. Moves between sites and conformers are taken to be faster than the step. One calculator jumped between all these structures, which is the likely cause of any warning on its trajectory's energy.", "known_errors": ["Against 15 barriers of small molecules on Ru, Rh, Ir and NiAl, derived from measurements (three are those of functionals that match molecular beams, one of them RPBE), the mean absolute error was 0.41 eV (46% of the mean size) in rev-vdW-DF2, 0.50 (55%) in r²SCAN+rVV10, 0.35 (39%) in optB88-vdW and 0.16 (18%) in RPBE. On average rev-vdW-DF2 put the 7 from the gas 0.56 eV (77%) too low, the 5 splittings on the surface 0.29 eV (31%) too low and the 3 recombinations 0.28 eV (22%) too high. In rev-vdW-DF2, 29 differences between them of over 0.2 eV (0.87 on average) were 58% off, and 86% had the right sign. So rev-vdW-DF2 missed our pass mark (0.2 eV and 25%, with differences under 50% off and 85% right in sign). RPBE met it. Trends between faces are barely tested. No measured case had a halogen, a precursor or a large ligand, or was on Mo or a silicide.", "In all 26 whole reactions that were checked against tabulated enthalpies (of metal halides, carbonyls and RuO₄), all four methods put the way from the gaseous precursor to the film too far uphill, by a mean 1.6 to 1.9 eV a molecule (47% to 57% of the mean size). Their spread doesn't show this error, and how it's shared among the steps is unknown.", "A random 162 steps were searched again on PET-MAD alone, about three times as hard and from another seed. In rev-vdW-DF2 its top was over 0.1 eV lower (about 14% of a typical barrier) in 24, and that much higher in 11. Only 10 of the lower ones were converged saddles that lead to the products, and those were at most 0.5 eV lower.", "As a test of the program alone, VASP made r²SCAN+rVV10 single points on the same structures for 1099 steps of smaller fragments without spin. Its barriers differed from our DFT code's by a mean 0.004 eV (0.6% of their mean size), and by at most 0.03."], "outcome": "The top is a saddle that was converged on DFT's forces, with a negative curvature along its mode. DFT relaxations from its two sides gave the structures before and after it. Those could stop at 0.05 eV/Å, so either may be a shelf and no true minimum.", "top_above_the_reactants_eV": {"rev-vdW-DF2": 1.48, "r²SCAN+rVV10": 1.55, "optB88-vdW": 1.55, "RPBE": 1.59, "range": "0.11 eV, 7% of their mean size (0.07 eV without RPBE)"}, "reaction_energy_eV": {"rev-vdW-DF2": 0.3, "r²SCAN+rVV10": 0.34, "optB88-vdW": 0.36, "RPBE": 0.39, "range": "0.09 eV, 26% of their mean size (0.06 eV without RPBE)", "signs": "agree"}, "rates": {"about": "By transition-state theory, at kT/h over the highest in free energy of the top and the two sides, with no tunnelling, diffusion or count of equivalent paths. Where two fragments meet, a constant is per site, and is to be multiplied by both coverages. The adsorbate's atoms vibrate harmonically on a rigid slab, with imaginary modes and those under 50 cm⁻¹ raised to that, which understates the entropy of what is loosely bound.", "°C": [200, 300, 400], "forward": {"rev-vdW-DF2_zero_point_change_to_the_top_eV": -0.15, "rev-vdW-DF2_prefactor_over_the_top_at_300_°C_per_s": "4.6e+12", "log10_rate_constant_per_s": {"rev-vdW-DF2": [-1.5, 1.0, 2.8], "r²SCAN+rVV10": [-2.3, 0.4, 2.2], "optB88-vdW": [-2.3, 0.4, 2.2], "RPBE": [-2.7, 0.0, 2.0], "range": [1.2, 1.0, 0.8], "range_without_RPBE": [0.8, 0.6, 0.6]}}, "backward": {"rev-vdW-DF2_zero_point_change_to_the_top_eV": -0.1, "rev-vdW-DF2_prefactor_over_the_top_at_300_°C_per_s": "2.7e+12", "log10_rate_constant_per_s": {"rev-vdW-DF2": [1.0, 3.0, 4.4], "r²SCAN+rVV10": [0.6, 2.6, 4.1], "optB88-vdW": [0.8, 2.8, 4.3], "RPBE": [0.7, 2.7, 4.2], "range": [0.4, 0.4, 0.3], "range_without_RPBE": [0.4, 0.4, 0.3]}}}, "in_rev-vdW-DF2": {"apart": {"Ru(Me-amd)2*": "Ru to 4 Ru; N to 1 Ru (×4); C to 1 Ru (×2)", "O*": "O to 3 Ru", "Ru(CH3NC(CH3)NCH2)(Me-amd)*": "Ru to 3 Ru; C to 1 Ru (×3); N to 1 Ru (×4)", "OH*": "O to 3 Ru"}, "along_the_path": {"before": {"eV_against_the_top_on_the_structures_mesh": -1.34, "parting_C2–H5_Å": 1.1, "forming_H5–O32_Å": 2.37, "bonded": "Ru to 4 Ru; N to 1 Ru (×4); C to 1 Ru (×2); O to 3 Ru"}, "top": {"eV_against_the_top_on_the_structures_mesh": 0.0, "parting_C2–H5_Å": 1.45, "forming_H5–O32_Å": 1.24, "bonded": "Ru to 4 Ru; C to 1 Ru (×3); H to 1 Ru; N to 1 Ru (×4); O to 3 Ru"}, "after": {"eV_against_the_top_on_the_structures_mesh": -1.0, "parting_C2–H5_Å": 3.64, "forming_H5–O32_Å": 0.97, "bonded": "Ru to 3 Ru; C to 1 Ru (×3); N to 1 Ru (×4); O to 3 Ru"}}, "at_the_top": {"bonds_to_the_slab_Å": {"Ru1–Ru(s)": [2.51, 2.53, 2.97, 3.15], "C2–Ru(s)": [2.45], "H5–Ru(s)": [1.91], "N6–Ru(s)": [2.11], "C7–Ru(s)": [2.22], "N12–Ru(s)": [2.12], "N21–Ru(s)": [2.11], "C22–Ru(s)": [2.21], "N27–Ru(s)": [2.09], "O32–Ru(s)": [2.02, 2.05, 2.31]}, "own_bonds_Å": {"Ru1–N6": 2.06, "C2–N6": 1.44, "N6–C7": 1.46, "C7–C8": 1.51, "Ru1–N12": 2.15, "C7–N12": 1.47, "N12–C13": 1.47, "Ru1–N21": 2.02, "C17–N21": 1.46, "N21–C22": 1.47, "C22–C23": 1.51, "Ru1–N27": 2.1, "C22–N27": 1.48, "N27–C28": 1.47, "H5–O32": 1.24}, "bader_charge_e": -1.51, "bader_charges_e": {"Ru1": 0.74, "C2": 0.1, "N6": -0.99, "C7": 0.45, "C8": 0.02, "N12": -0.97, "C13": 0.32, "C17": 0.32, "N21": -0.97, "C22": 0.43, "C23": 0.02, "N27": -0.96, "C28": 0.32, "O32": -0.95}, "work_function_eV": {"clean": 5.29, "with_it": 3.96}, "d_band_centre_of_the_bonded_atoms_when_clean_eV": -1.46, "largest_move_of_a_slab_atom_Å": 0.18, "wavenumbers_cm-1": "1396i 72 95 107 118 149 154 168 177 185 217 223 246 247 257 267 279 283 294 305 321 325 330 332 343 348 359 369 396 444 457 501 515 530 547 557 585 606 630 716 721 809 830 971 999 1001 1014 1021 1047 1065 1073 1077 1081 1087 1112 1121 1127 1140 1158 1167 1190 1237 1340 1342 1376 1382 1384 1392 1397 1406 1409 1415 1421 1424 1428 1431 1439 1446 1543 2840 2878 2881 2888 2891 2904 2930 2947 2948 2976 3000 3001 3002 3015 3024 3032 3032", "structure_Å": "Ru1 0.00 0.00 2.04; C2 1.47 -2.88 2.36; H3 2.12 -3.04 3.24; H4 0.45 -3.23 2.57; H5 1.97 -4.12 1.82; N6 1.42 -1.49 1.99; C7 2.63 -0.68 2.08; C8 3.62 -1.03 3.18; H9 4.04 -2.03 3.02; H10 4.46 -0.32 3.16; H11 3.14 -0.99 4.18; N12 2.04 0.67 2.10; C13 2.53 1.61 3.10; H14 2.02 2.57 2.96; H15 2.35 1.25 4.13; H16 3.62 1.80 2.98; C17 -1.13 2.79 2.89; H18 -1.25 2.57 3.96; H19 -1.89 3.55 2.60; H20 -0.14 3.23 2.72; N21 -1.26 1.58 2.09; C22 -2.54 0.85 2.11; C23 -3.53 1.23 3.19; H24 -3.83 2.28 3.08; H25 -3.11 1.10 4.21; H26 -4.44 0.62 3.11; N27 -2.03 -0.54 2.13; C28 -2.60 -1.48 3.09; H29 -2.44 -1.14 4.13; H30 -2.12 -2.46 2.96; H31 -3.69 -1.62 2.92; O32 2.11 -5.28 1.40; Ru(s) 0.82 -1.18 -0.01; Ru(s) -0.67 1.44 0.07; Ru(s) 2.10 1.27 0.07; Ru(s) -1.98 -1.07 0.10; Ru(s) 2.06 -3.41 0.04; Ru(s) 3.46 -1.05 0.05; Ru(s) -3.33 1.26 0.09; Ru(s) 3.53 -5.81 0.07; Ru(s) 0.67 -5.84 0.06"}}, "notes": ["Whatever has over nine atoms other than H is in a wider cell than the rest. Each energy is taken against its own cell's clean slab."], "run_times": ["a search for a fragment's poses with the learned potential PET-MAD (131 atoms): 366 s on 16 vCPUs (AMD EPYC).", "a search for a step's saddles with the learned potential PET-MAD (132 atoms): 2,475 s on 16 vCPUs (AMD EPYC).", "rev-vdW-DF2 search for a saddle and its ends in our DFT code, with the learned potential PET-MAD choosing the steps (132 atoms): 2,525 s on 16 vCPUs (AMD EPYC).", "rev-vdW-DF2 relaxation of a slab in our DFT code (100 atoms): 82 s on 16 vCPUs (AMD EPYC).", "rev-vdW-DF2 single point on a slab in our DFT code, with a search for lower electronic states, 3 runs (100 to 132 atoms): 47 to 1,142 s each on 16 vCPUs (AMD EPYC).", "r²SCAN+rVV10 single point on a slab in our DFT code, with a search for lower electronic states, 2 runs (100 to 132 atoms): 266 to 388 s each on 16 vCPUs (AMD EPYC).", "optB88-vdW single point on a slab in our DFT code, with a search for lower electronic states, 2 runs (100 to 132 atoms): 78 to 142 s each on 16 vCPUs (AMD EPYC).", "RPBE single point on a slab in our DFT code, with a search for lower electronic states, 2 runs (100 to 132 atoms): 54 to 95 s each on 16 vCPUs (AMD EPYC).", "searches for saddles and their ends with a learned potential, and not DFT (132 atoms): 26 s on one shared H100.", "rev-vdW-DF2 force constants of an adsorbate by finite differences in our DFT code, 6 runs (132 atoms): 1,239 to 2,017 s each on 16 vCPUs (AMD EPYC)."]}